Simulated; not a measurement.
{"formula": "Rb3OBr", "space_group": "Pm-3m", "property": "Seebeck coefficient against doping and temperature", "of": {"carriers": "holes"}, "method": {"name": "Boltzmann equation at a constant relaxation time, on r²SCAN's bands with spin–orbit coupling and without rVV10", "program": "The DFT code and BoltzTraP2 26.3.1", "known_error": "In our tests on 18 doped crystals with gaps under 1 eV in r²SCAN, it missed 76 measured coefficients by 24 μV/K in the median, and nine in ten by under 100."}, "notes": ["BoltzTraP2 interpolated the bands from 162 k-points that symmetry leaves distinct, and misses further points near the edges by about 1 meV.", "Each mass is that of one parabolic band with as many holes and the same conductivity or Seebeck coefficient. Those are of the holes alone, and count the undoped crystal's own among them.", "While one sign of carrier conducts, the coefficient depends on how the relaxation time changes with energy, and not on its length. The second set of values has scattering in proportion to the density of states, which in doped crystals missed measurements by more, nearly always falling short, and sometimes had the wrong sign.", "Doping only moves the Fermi level in the static crystal's bands, which is crude at 10²¹ per cm³. Phonon drag and polarons are left out, and whether the crystal can be so doped or so heated isn't calculated.", "The remaining notes are on the crystal's structure and ground state.", "A real form can lie above another if it is made at high pressure or temperature. DFT can also misrank two forms, as r²SCAN puts rutile above anatase, and hcp Co above bcc."], "caution": "Some of these results are doubtful; see the notes after them.", "values": {"net_doping_per_cm3": [1e+18, 1e+19, 1e+20, 1e+21], "seebeck_coefficient_microvolt_per_K": {"300 K": [720, 522, 328, 157], "600 K": [803, 616, 418, 225], "900 K": [-32, 590, 452, 255]}, "seebeck_coefficient_with_scattering_by_density_of_states_microvolt_per_K": {"300 K": [643, 445, 253, 100], "600 K": [301, 566, 377, 201], "900 K": [-474, -278, 411, 254]}, "conductivity_over_relaxation_time_1e18_per_ohm_m_s": {"300 K": [0.019, 0.19, 1.9, 18], "600 K": [0.018, 0.18, 1.8, 18], "900 K": [0.077, 0.18, 1.7, 17]}, "undoped_seebeck_coefficient_microvolt_per_K": {"600 K": -366, "900 K": -233}, "undoped_seebeck_coefficient_with_scattering_by_density_of_states_microvolt_per_K": {"600 K": -676, "900 K": -444}, "undoped_conductivity_over_relaxation_time_1e18_per_ohm_m_s": {"600 K": 0.0035, "900 K": 0.093}, "undoped_carriers_of_each_sign_per_cm3": {"600 K": 3.9e+16, "900 K": 1.1e+18}, "fermi_level_below_the_valence_band_top_eV": {"300 K": [-0.14, -0.09, -0.02, 0.06], "600 K": [-0.35, -0.23, -0.11, 0.02], "900 K": [-0.54, -0.4, -0.22, -0.03]}, "conductivity_mass_in_electron_masses": {"300 K": [1.5, 1.5, 1.5, 1.5], "600 K": [1.6, 1.6, 1.6, 1.6], "900 K": [1.6, 1.6, 1.6, 1.7]}, "seebeck_mass_in_electron_masses": {"300 K": [5.8, 5.8, 5.9, 6.5], "600 K": [6.0, 6.0, 6.0, 5.9], "900 K": [5.2, 5.2, 5.2, 5.1]}, "highest_power_factor_over_relaxation_time_1e10_W_per_m_K2_s": {"300 K": 46, "600 K": 89, "900 K": 110}, "doping_at_that_power_factor_per_cm3": {"300 K": 1e+21, "600 K": 1e+21, "900 K": 1e+21}, "seebeck_coefficient_at_that_power_factor_microvolt_per_K": {"300 K": 157, "600 K": 225, "900 K": 255}, "gap_of_these_bands_eV": 0.83}, "structure": {"cell": {"a": 5.426}, "sites": [["Rb", "3c", 0, 0.5, 0.5], ["O", "1b", 0.5, 0.5, 0.5], ["Br", "1a", 0, 0, 0]], "relaxed_in": "r²SCAN+rVV10", "starting_structure": "a calculated one from the Materials Project"}, "ground_state": {"method": "r²SCAN+rVV10", "program": "dft", "energy_above_hull_meV_per_atom": 24, "magnetic_order": "none"}, "notes_on_the_results": {"notes": ["The undoped crystal's own electrons and holes change the coefficient by 10 μV/K or more up to 10¹⁸ per cm³ at 600 K and up to 10¹⁹ at 900 K, and the second set's often at heavier doping and lower temperature too. Those values, of which some even have their sign reversed, hang on the gap, and on giving electrons and holes the same relaxation time. r²SCAN usually makes a gap too narrow. HSE06 gives these bands a gap of 1.61 eV.", "The bands have a gap of 0.83 eV, against a gap of 0.84 eV without spin–orbit coupling.", "Within 0.3 eV of their top, the valence bands have maxima at Γ (one valley, shared by 3 bands).", "The undoped values hang on the gap, and the coefficient above all on the assumption that electrons and holes have the same relaxation time. At 600 K they hold only for a perfect crystal, since a real one's defects can outnumber so few carriers. At 300 K the gap is too wide for the sums to give them.", "The highest power factor is sought among the dopings of 10¹⁷ to 10²¹ per cm³ that give the coefficient the carriers' own sign, and leave the Fermi level within 0.5 eV of the gap. At 300, 600 and 900 K it is still rising at one of those limits.", "The remaining notes are on the crystal's structure and ground state.", "The crystal lies 24 meV per atom above another structure of this formula, one built by analogy with a form of Rb₃OCl, in space group Pnma.", "At its size, the gap in r²SCAN+rVV10 is typically 20 to 40% too narrow, by our tests, and can be under half the real one."]}, "run_times": {"this_property": ["r²SCAN single point, 2 runs (5 atoms): 5 s (54 k-points) and 6 s (256 k-points) on 4 vCPUs (AMD EPYC).", "r²SCAN single point with band energies, 2 runs (5 atoms, 128 k-points): 6 s (bands at 2 k-points) and 8 s (bands at 48 k-points) on 4 vCPUs (AMD EPYC).", "r²SCAN+SOC single point with band energies (5 atoms, 108 k-points, bands at 19 k-points): 9 s on 4 vCPUs (AMD EPYC).", "r²SCAN+SOC single point with band energies, 2 runs (5 atoms, 108 k-points): 5 s (bands at 71 k-points) and 6 s (bands at 100 k-points) on 16 vCPUs (AMD EPYC).", "BoltzTraP2, band interpolation and Boltzmann transport (5 atoms, 4 bands, 162 irreducible k-points): 3 s on 4 vCPUs (AMD EPYC).", "BoltzTraP2, band interpolation and search for valleys (5 atoms, 4 bands, 162 irreducible k-points): 3 s on 4 vCPUs (AMD EPYC).", "Together these used 5.6 vCPU-minutes."]}}